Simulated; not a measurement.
{"formula": "TiWTc", "space_group": "Cmcm", "property": "electric field gradients and quadrupole couplings", "method": {"name": "r²SCAN", "program": "dft", "known_error": "In our tests on 74 crystals, 83 quadrupole couplings of various elements lay typically 10% from the measured ones, and within 25% four times in five, though small ones can be far off."}, "notes": ["The gradients are for atoms at rest. Vzz is the tensor's principal value of largest size. A coupling is the size of eQVzz/h, for the isotope's tabulated quadrupole moment Q (Stone, IAEA, INDC(NDS)-0833, 2021).", "Spin–orbit coupling is left out, which can move the gradients at and beside W. In our tests it moved some heavy elements' by next to nothing, and Bi's in Bi₂Se₃ by over half.", "We haven't compared a gradient at W with measurement, so the known error doesn't cover it."], "caution": "Some of these results are doubtful; see the notes after them.", "values": {"sites": {"Ti": {"Vzz_1e21_V_per_m2": -0.75, "asymmetry": 0.34, "Vzz_axis": "along c", "isotope": "49Ti", "quadrupole_coupling_size_MHz": 4.47, "highest_NQR_line_MHz": 0.946}, "W": {"Vzz_1e21_V_per_m2": 6.7, "asymmetry": 0.31}, "Tc": {"Vzz_1e21_V_per_m2": 2.07, "asymmetry": 0.84, "isotope": "99Tc", "quadrupole_coupling_size_MHz": 6.47, "highest_NQR_line_MHz": 1.01}}}, "structure": {"cell": {"a": 3.114, "b": 13.465, "c": 4.361}, "sites": [["Ti", "4c", 0, 0.0795, 0.25], ["W", "4c", 0, 0.7552, 0.25], ["Tc", "4c", 0, 0.4145, 0.25]], "relaxed_in": "r²SCAN", "starting_structure": "a calculated one from the Open Quantum Materials Database"}, "ground_state": {"method": "r²SCAN", "program": "dft", "energy_above_hull_meV_per_atom": 0, "magnetic_order": "none"}, "notes_on_the_results": {"notes": ["At Ti, a coarser mesh of k-points changes the gradient by 6%.", "At W and Tc, a coarser mesh of k-points may change the gradient by up to a quarter, or by 0.04 × 10²¹ V/m² where it is small.", "Where the asymmetry is near 1, Vzz's sign and axis say little."]}, "run_times": {"this_property": ["r²SCAN single point with electric field gradients (6 atoms, 4,500 k-points): 26 s on 16 vCPUs (Intel Xeon).", "r²SCAN single point with electric field gradients (6 atoms, 2,000 k-points): 56 s on 4 vCPUs (Intel Xeon).", "Together these used 11 vCPU-minutes."]}}